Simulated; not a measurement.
{"material": "amorphous SiO₂/largely crystalline HfO₂ with an oxide layer of 50% Sc and 50% W", "family": "dipole layers between amorphous silica and largely crystalline hafnia", "design": {"dopant": "W", "codopant": "Sc", "share": 50}, "added_cations_1e14_per_cm2": {"Sc": 3.63, "W": 3.63}, "method": "Learned potentials made this structure. NEP89 quenched the two films, and PET-MAD relaxed them, and then, with every mass set to 25 u, melted the middle of the stack at 5000 K, held it at 3200 K for 4.5 ps, cooled it to 1400 K in 9 ps and then to 100 K, and relaxed it. r²SCAN at 500 eV (PAW, Γ point, dipole correction) then relaxed it for up to 12 steps, towards 0.12 eV/Å. Atoms tagged 0 stayed where the potentials put them, and those tagged 2 moved as one body. The undoped stacks' and crystalline oxides' values were calculated beforehand in the DFT code, with the same PAW files. A threshold shift is the vacuum step of a blank, which is the same stack with a layer of HfO₂, less this stack's.", "check_against_measurements": "This method missed its check: for six elements, differences between mean shifts were 0.32 V off, where 0.25 was allowed and predicting no change gives 0.44. That supports a large change's direction, and not its size. The other quantities are unchecked. Measured with Sc alone, in other stacks: −0.05 V for a whole film of its oxide, with fixed charge taken out (Adachi et al., ECS Transactions 11(4), 157, 2007). No measured shift was compared for W.", "limits": "There is no silicon channel, gate metal or fixed charge, and the layer was put at the interface by hand. The potentials have no explicit long-range electrostatics. PET-MAD's energies favour large dipoles more than r²SCAN's do, so it probably exaggerates differences between layers. The slab's free faces can set its gap. The melt's height is fixed by an assumed volume for each oxide, which the added thickness mostly repeats.", "note": "This is one small glass. Its step scatters from glass to glass by 0.6 to 1.2 V, depending on the layer, so only the mean of many is a prediction. A state's shares are as the DFT code divides it among the atoms, and another division would give other shares.", "zero_of_the_shifts": "The blank only adds HfO₂ to HfO₂, which should shift nothing, yet its vacuum step lies 0.26 ± 0.05 V from that of the stack with no layer, for an unknown cause. So the zero of these shifts is unsure by about that much, and those from the blank were mostly more negative than the measured ones. This layer's mean shift is negative from the blank and positive from the stack with no layer, so the calculation doesn't show which way it moves a threshold.", "threshold_shift_of_all_cells_V": {"mean": -0.121, "standard_error": 0.074, "cells": 128, "mean_from_the_stack_with_no_layer": 0.144}, "r2SCAN": {"vacuum_step_hafnia_less_silica_eV": -1.214, "slab_gap_eV": 3.857, "highest_filled_state_shares": {"O": 0.94, "Si": 0.0, "Hf": 0.01, "Sc": 0.04, "W": 0.01}, "lowest_empty_state_shares": {"O": 0.34, "Si": 0.0, "Hf": 0.01, "Sc": 0.08, "W": 0.56}, "threshold_shift_V": -0.076, "largest_force_left_eV_per_angstrom": 0.059, "dopants": {"Sc": {"effective_coordination_number": 5.0, "oxygen_bond_angstrom": 2.081, "share_of_its_oxygens_on_Si": 0.0, "share_of_its_oxygens_on_Hf": 0.38}, "W": {"effective_coordination_number": 4.17, "oxygen_bond_angstrom": 1.814, "share_of_its_oxygens_on_Si": 0.0, "share_of_its_oxygens_on_Hf": 0.35}}, "Si_O_Si_bridges": 48, "oxygens_on_one_Si": 0, "O_O_bonds": 0}, "structure_from_the_learned_potentials": {"cell_angstrom": [10.5, 10.5, 30.0], "elements": "O Si O Si O O O Si Si Si Si O O O O O O O Si O O O O O O O O Si Si O O O Si Si Si Si O O O O O Si O Si Si O O Si O O O Si Si Si O O Si O O O O O O O O O O Si Si O O Si O O O Hf Hf O O O O Hf Hf O O Hf O O O Hf Hf O Hf O O O O O O Hf Hf Hf O Hf Hf O O O O O O O O O Hf Hf Hf O O O O Hf Hf O O O Hf O O Hf O Hf Hf O Hf O O O O Hf O O O O O Sc O W W O Sc Sc W O O O O O O O W O O Sc O O O O O O", "tags": "00011100100010000111001100100010110000110000111000011111110011111011111012211122112222122111112111222211121111111112222122222211112121212212222211111111111111111111111111", "positions_angstrom": [[5.39, 8.342, 5.893], [2.246, 3.444, 5.977], [2.34, 6.485, 7.961], [2.368, 8.973, 11.593], [9.05, 5.305, 10.707], [6.219, 9.317, 12.6], [1.194, 2.421, 5.259], [0.856, 8.887, 6.475], [7.723, 4.598, 10.119], [4.861, 2.137, 6.591], [2.404, 6.354, 6.332], [0.125, 1.775, 7.584], [9.76, 9.397, 10.333], [1.341, 10.381, 6.038], [5.27, 7.155, 8.208], [6.27, 3.005, 6.603], [5.158, 4.375, 8.452], [3.097, 3.84, 9.833], [1.723, 1.355, 11.243], [5.585, 6.751, 12.656], [3.773, 2.955, 5.684], [7.704, 4.504, 8.487], [8.75, 10.009, 12.659], [3.854, 4.962, 11.998], [3.962, 6.274, 5.963], [1.108, 8.76, 8.073], [2.382, 8.072, 10.235], [6.443, 4.4, 7.456], [5.823, 9.786, 6.507], [7.312, 9.922, 5.918], [7.409, 10.463, 10.428], [1.628, 7.661, 5.737], [5.453, 5.273, 12.032], [6.425, 2.696, 11.683], [0.986, 2.712, 8.564], [5.941, 8.342, 9.064], [6.418, 5.698, 6.464], [5.719, 9.681, 8.135], [2.682, 0.052, 11.321], [0.87, 8.902, 12.258], [4.353, 1.982, 8.143], [0.433, 1.247, 6.081], [5.031, 0.62, 6.033], [8.786, 10.09, 6.47], [10.164, 9.919, 11.836], [5.212, 8.336, 10.485], [3.597, 8.454, 12.517], [1.553, 7.498, 8.974], [9.752, 8.802, 6.208], [9.444, 0.815, 5.619], [1.853, 4.984, 5.642], [2.628, 4.119, 11.357], [0.083, 5.195, 10.194], [5.145, 8.214, 12.1], [0.267, 0.928, 11.815], [2.33, 2.657, 12.021], [7.283, 10.387, 12.039], [5.202, 2.6, 10.605], [0.121, 3.906, 9.212], [8.699, 10.322, 8.086], [7.568, 8.194, 9.229], [6.361, 5.346, 10.665], [6.113, 3.933, 12.776], [0.306, 6.622, 9.49], [1.56, 1.714, 9.683], [2.088, 3.343, 7.576], [1.245, 4.976, 11.326], [8.408, 9.58, 9.472], [4.447, 3.164, 9.255], [7.713, 3.113, 10.8], [6.694, 1.334, 12.508], [5.295, 6.881, 6.607], [6.02, 0.572, 21.124], [7.792, 0.562, 24.737], [7.464, 9.312, 22.923], [4.774, 5.818, 20.58], [7.362, 0.601, 19.386], [0.81, 7.625, 21.124], [10.232, 0.567, 24.686], [4.935, 9.319, 22.727], [10.295, 0.448, 17.079], [2.066, 4.237, 19.174], [1.101, 4.062, 23.212], [2.541, 4.061, 24.739], [4.982, 7.567, 24.685], [8.937, 5.813, 24.312], [7.36, 3.768, 17.261], [7.792, 4.062, 24.741], [2.214, 2.312, 22.924], [10.071, 2.3, 20.584], [7.173, 7.697, 19.165], [0.833, 6.005, 19.178], [7.389, 3.987, 19.303], [8.598, 9.374, 18.973], [2.542, 0.562, 24.738], [9.212, 5.048, 15.863], [10.287, 2.47, 15.495], [0.831, 0.448, 20.974], [7.464, 2.314, 22.925], [3.686, 5.812, 24.313], [3.687, 9.311, 24.312], [6.351, 4.064, 23.213], [0.71, 9.166, 18.993], [9.926, 5.734, 20.642], [9.905, 9.28, 20.613], [2.214, 9.312, 22.924], [6.355, 5.766, 19.254], [6.044, 7.62, 21.003], [9.089, 5.187, 18.701], [8.796, 4.019, 20.866], [0.864, 4.121, 21.0], [8.228, 9.163, 15.747], [1.124, 2.331, 19.21], [6.068, 4.081, 21.102], [4.782, 2.375, 20.678], [1.1, 0.563, 23.213], [8.938, 2.313, 24.314], [10.232, 4.068, 24.682], [10.186, 2.32, 22.728], [8.783, 7.414, 20.524], [7.792, 7.562, 24.738], [1.102, 7.563, 23.21], [8.937, 9.312, 24.313], [2.541, 7.561, 24.736], [10.186, 9.322, 22.726], [10.185, 5.821, 22.727], [4.669, 9.373, 20.601], [8.358, 7.291, 17.421], [3.562, 3.988, 20.6], [2.18, 7.572, 19.567], [2.214, 5.811, 22.924], [1.97, 0.39, 19.118], [6.351, 7.563, 23.212], [3.545, 0.809, 20.344], [6.351, 0.562, 23.212], [6.085, 9.456, 19.198], [7.464, 5.812, 22.926], [10.233, 7.568, 24.683], [3.568, 7.578, 20.998], [3.687, 2.312, 24.314], [4.936, 2.318, 22.73], [4.982, 4.067, 24.685], [4.982, 0.564, 24.684], [4.935, 5.821, 22.728], [3.537, 3.181, 18.021], [6.746, 0.351, 15.572], [7.458, 0.683, 17.341], [6.882, 7.777, 15.999], [0.987, 1.2, 15.838], [4.918, 1.129, 16.165], [6.938, 4.122, 15.413], [9.653, 8.947, 17.224], [10.146, 5.673, 17.198], [0.356, 7.292, 16.774], [6.138, 2.31, 19.223], [5.874, 7.593, 17.456], [5.81, 8.966, 15.196], [8.771, 2.286, 18.975], [2.464, 2.464, 15.215], [1.001, 4.478, 17.247], [3.87, 2.538, 16.353], [8.821, 0.571, 20.845], [2.387, 0.922, 17.184], [8.712, 2.196, 16.852], [4.894, 3.805, 15.636], [3.348, 5.956, 19.05], [7.519, 2.186, 15.159], [6.872, 6.234, 15.098], [3.254, 9.216, 19.067], [1.005, 0.028, 14.594]]}, "structure_after_r2SCAN": {"cell_angstrom": [10.5, 10.5, 30.0], "elements": "O Si O Si O O O Si Si Si Si O O O O O O O Si O O O O O O O O Si Si O O O Si Si Si Si O O O O O Si O Si Si O O Si O O O Si Si Si O O Si O O O O O O O O O O Si Si O O Si O O O Hf Hf O O O O Hf Hf O O Hf O O O Hf Hf O Hf O O O O O O Hf Hf Hf O Hf Hf O O O O O O O O O Hf Hf Hf O O O O Hf Hf O O O Hf O O Hf O Hf Hf O Hf O O O O Hf O O O O O Sc O W W O Sc Sc W O O O O O O O W O O Sc O O O O O O", "tags": "00011100100010000111001100100010110000110000111000011111110011111011111012211122112222122111112111222211121111111112222122222211112121212212222211111111111111111111111111", "positions_angstrom": [[5.39, 8.342, 5.893], [2.246, 3.444, 5.977], [2.34, 6.485, 7.961], [2.389, 8.968, 11.564], [9.052, 5.297, 10.709], [6.183, 9.342, 12.738], [1.194, 2.421, 5.259], [0.856, 8.887, 6.475], [7.727, 4.593, 10.12], [4.861, 2.137, 6.591], [2.404, 6.354, 6.332], [0.125, 1.775, 7.584], [9.763, 9.418, 10.332], [1.341, 10.381, 6.038], [5.27, 7.155, 8.208], [6.27, 3.005, 6.603], [5.158, 4.375, 8.452], [3.098, 3.846, 9.834], [1.731, 1.351, 11.253], [5.631, 6.744, 12.657], [3.773, 2.955, 5.684], [7.704, 4.504, 8.487], [8.748, 9.967, 12.656], [3.855, 4.977, 12.003], [3.962, 6.274, 5.963], [1.108, 8.76, 8.073], [2.419, 8.068, 10.207], [6.443, 4.4, 7.456], [5.823, 9.786, 6.507], [7.312, 9.922, 5.918], [7.376, 10.39, 10.466], [1.628, 7.661, 5.737], [5.462, 5.254, 12.061], [6.418, 2.674, 11.643], [0.986, 2.712, 8.564], [5.941, 8.342, 9.064], [6.418, 5.698, 6.464], [5.719, 9.681, 8.135], [2.7, 0.05, 11.304], [0.895, 8.876, 12.217], [4.353, 1.982, 8.143], [0.433, 1.247, 6.081], [5.031, 0.62, 6.033], [8.786, 10.09, 6.47], [10.171, 9.895, 11.853], [5.28, 8.352, 10.522], [3.606, 8.448, 12.499], [1.553, 7.498, 8.974], [9.752, 8.802, 6.208], [9.444, 0.815, 5.619], [1.853, 4.984, 5.642], [2.636, 4.121, 11.362], [0.086, 5.19, 10.203], [5.165, 8.21, 12.136], [0.294, 0.902, 11.861], [2.351, 2.652, 12.023], [7.278, 10.371, 12.09], [5.191, 2.571, 10.579], [0.121, 3.906, 9.212], [8.699, 10.322, 8.086], [7.574, 8.187, 9.189], [6.369, 5.324, 10.69], [6.061, 3.865, 12.763], [0.316, 6.622, 9.508], [1.546, 1.721, 9.697], [2.088, 3.343, 7.576], [1.245, 4.964, 11.332], [8.402, 9.574, 9.479], [4.441, 3.165, 9.25], [7.711, 3.101, 10.772], [6.718, 1.339, 12.465], [5.295, 6.881, 6.607], [5.111, -0.168, 21.242], [6.863, -0.182, 24.861], [6.535, 8.568, 23.047], [3.862, 5.064, 20.696], [6.456, -0.159, 19.495], [-0.101, 6.883, 21.247], [9.304, -0.177, 24.81], [4.007, 8.574, 22.851], [9.422, -0.325, 17.156], [1.161, 3.483, 19.297], [0.173, 3.318, 23.336], [1.612, 3.317, 24.862], [4.054, 6.822, 24.809], [8.009, 5.068, 24.436], [6.504, 2.991, 17.363], [6.863, 3.318, 24.865], [1.286, 1.568, 23.048], [9.156, 1.549, 20.704], [6.258, 6.946, 19.27], [-0.073, 5.248, 19.312], [6.481, 3.228, 19.401], [7.687, 8.617, 19.092], [1.613, -0.183, 24.862], [8.33, 4.314, 15.955], [9.444, 1.742, 15.646], [-0.08, -0.297, 21.099], [6.535, 1.569, 23.049], [2.758, 5.067, 24.437], [2.759, 8.566, 24.436], [5.423, 3.319, 23.337], [-0.204, 8.428, 19.118], [9.01, 4.981, 20.767], [8.994, 8.526, 20.732], [1.285, 8.568, 23.048], [5.443, 5.014, 19.358], [5.132, 6.866, 21.116], [8.186, 4.44, 18.808], [7.874, 3.268, 20.975], [-0.054, 3.374, 21.125], [7.348, 8.384, 15.832], [0.214, 1.584, 19.338], [5.154, 3.329, 21.214], [3.886, 1.624, 20.801], [0.172, -0.182, 23.337], [8.009, 1.568, 24.438], [9.304, 3.323, 24.806], [9.258, 1.575, 22.852], [7.875, 6.659, 20.627], [6.864, 6.818, 24.862], [0.173, 6.818, 23.334], [8.008, 8.568, 24.437], [1.613, 6.816, 24.86], [9.257, 8.577, 22.85], [9.257, 5.077, 22.851], [3.758, 8.629, 20.727], [7.434, 6.531, 17.519], [2.652, 3.227, 20.711], [1.269, 6.822, 19.691], [1.285, 5.067, 23.048], [1.064, -0.358, 19.253], [5.423, 6.818, 23.336], [2.638, 0.069, 20.464], [5.422, -0.183, 23.336], [5.173, 8.701, 19.331], [6.536, 5.067, 23.05], [9.304, 6.823, 24.807], [2.658, 6.82, 21.119], [2.758, 1.567, 24.438], [4.008, 1.574, 22.854], [4.053, 3.322, 24.809], [4.054, -0.18, 24.808], [4.007, 5.077, 22.852], [2.656, 2.471, 18.113], [5.858, -0.415, 15.657], [6.576, -0.111, 17.445], [5.987, 7.026, 16.073], [0.145, 0.468, 15.96], [4.049, 0.35, 16.343], [6.152, 3.378, 15.512], [8.745, 8.194, 17.345], [9.246, 4.913, 17.318], [-0.544, 6.545, 16.941], [5.236, 1.558, 19.327], [4.973, 6.906, 17.528], [4.96, 8.197, 15.179], [7.873, 1.52, 19.087], [1.632, 1.715, 15.338], [0.097, 3.718, 17.376], [3.039, 1.797, 16.472], [7.907, -0.184, 20.964], [1.501, 0.179, 17.328], [7.841, 1.394, 16.967], [4.092, 3.006, 15.71], [2.443, 5.207, 19.177], [6.665, 1.396, 15.27], [5.942, 5.469, 15.198], [2.341, 8.47, 19.212], [0.204, -0.665, 14.68]]}, "run_times": ["melt and quench of 2 cells with the learned potential PET-MAD, 64 runs (170 atoms): 4,254 to 5,451 s each on 4 vCPUs (AMD EPYC).", "r²SCAN relaxation, 128 runs (170 atoms): 150 to 1,060 s each on 16 vCPUs (AMD EPYC, Intel Xeon).", "HSE06 single point, 4 runs (170 atoms): 448 to 1,343 s each on 16 vCPUs (AMD EPYC, Intel Xeon)."]}